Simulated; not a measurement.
{"formula": "Ti3Co2Au", "space_group": "P4/mmm", "property": "orbital make-up of the electronic states", "method": {"name": "r²SCAN, with Löwdin's projections of the states", "program": "our DFT code", "known_error": "In our tests on 61 crystals, our DFT code and VASP agreed within 0.05 eV on a centre and 1 point on a share nine times in ten, but another choice of orbitals often changes a share by 10 to 60% of itself, and typically moves a centre by 0.1 eV, or by 0.3 for an early metal's d and 0.7 for a metal's p."}, "notes": ["Our DFT code projects the states on free atoms' orbitals, made orthogonal by Löwdin's method, and our own script averages over energy, so counts and shares are approximate.", "A shell's centre is the mean energy of the middle 80% of its filled states, over all its element's atoms, and its marks are the means around their 10% and 90% points. Its count includes its share of the bonds, so a formally empty shell has one too.", "Energies are from the Fermi level, and states are counted down to −12 eV, or −17 for Ti 3d. A shell may have gaps between its marks, so its centre is a mean and needn't be a level. Weight in a distant band can pull a mark far out, and the centre too.", "Densities of states are of both spins, and are converged to about 5%, except beside narrow peaks and in dips. Those at the Fermi level are averaged over about 0.1 eV, so beside a steep edge they take in its tail.", "The rest of the states lies in shells that aren't named, such as most elements' outer s, or in no orbital, as between the atoms. Most metals' empty p shells aren't projected on, so their neighbours' counts and shares take in part of that weight.", "These states are calculated without spin–orbit coupling, which would split Au 5d.", "The remaining notes are on the crystal's structure and ground state.", "r²SCAN puts the magnetic metals Cr, Fe and Co too low in energy beside many of their compounds, so one that has been made can seem unstable, most of all where that element is among its competing phases.", "r²SCAN can give a metal moments that are too large, or that the real one lacks, and can choose the wrong order."], "caution": "The crystal's structure or ground state is in some doubt; see the notes after the results.", "values": {"filled_shells": {"Ti 3d": {"electrons_per_atom": 2.9, "centre_eV": -1.99, "lower_mark_eV": -4.6, "upper_mark_eV": -0.3}, "Co 3d": {"electrons_per_atom": 7.8, "centre_eV": -2.52, "lower_mark_eV": -3.9, "upper_mark_eV": -1.3}, "Au 5d": {"electrons_per_atom": 9.6, "centre_eV": -5.31, "lower_mark_eV": -6.4, "upper_mark_eV": -3.6}}, "states_at_the_fermi_level_per_eV_per_atom": 0.72, "mean_states_per_eV_per_atom_in_ranges_from_the_fermi_level": {"−1.5 to 0 eV": 0.8, "−0.3 to 0 eV": 0.8, "0 to 0.3 eV": 0.72, "0 to 1.5 eV": 1.16}, "shares_at_the_fermi_level_percent": {"Ti 3d": 71, "Co 3d": 12, "Au 5d": 3, "the rest": 13}, "states_at_the_fermi_level_per_eV_per_atom_of_its_element": {"Ti 3d": 1.03, "Co 3d": 0.27, "Au 5d": 0.12}}, "structure": {"cell": {"a": 2.949, "c": 10.018}, "sites": [["Ti", "1a", 0, 0, 0], ["Ti", "2g", 0, 0, 0.3036], ["Co", "2h", 0.5, 0.5, 0.1479], ["Au", "1d", 0.5, 0.5, 0.5]], "relaxed_in": "r²SCAN", "starting_structure": "a calculated one from the Alexandria database"}, "ground_state": {"method": "r²SCAN", "program": "our DFT code", "energy_above_hull_meV_per_atom": 57, "magnetic_order": "ferromagnetic", "kind_of_order_is_decided_in_this_method": false}, "notes_on_the_results": {"notes": ["Within 1.5 eV of the Fermi level the density of states, per eV and atom and averaged over about 0.1 eV, is highest (1.92) at +1.30 eV. Within 1.5 eV of the Fermi level it is lowest (0.52) at −0.80 eV.", "The remaining notes are on the crystal's structure and ground state.", "The magnetic order is undecided, since the lowest states are too close to rank with confidence."]}, "run_times": {"this_property": ["Our DFT code, r²SCAN single point with density of states (6 atoms, 576 k-points, 3,388-point k-mesh for the density of states, spin-polarised): 29 s on 16 vCPUs (AMD EPYC)."]}}